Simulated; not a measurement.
{"formula": "C12H13F3N2O5", "space_group": "P1", "property": "band gap", "method": {"name": "HSE06, without phonons or spin–orbit coupling, but for the values that name the coupling", "program": "dft", "known_error": ""}, "notes": ["Coordinates of k are in the reciprocal axes of the conventional cell."], "values": {"band_gap_eV": 3.23, "gap_type": "direct", "valence_top_at": "zone-boundary point k = (0, 0.5, 0)", "conduction_bottom_at": "zone-boundary point k = (0, 0.5, 0)", "least_direct_gap_eV": 3.23, "band_gap_with_spin_orbit_eV": 3.23}, "structure": {"cell": {"a": 4.838, "b": 6.191, "c": 11.239, "alpha": 76.39, "beta": 81.12, "gamma": 75.93}, "sites": [["C", "1a", 0, 0, 0], ["C", "1a", 0.0069, 0.0767, 0.8733], ["C", "1a", 0.0269, 0.9872, 0.581], ["C", "1a", 0.1116, 0.0725, 0.0862], ["C", "1a", 0.1254, 0.2503, 0.7955], ["C", "1a", 0.2642, 0.2442, 0.0632], ["C", "1a", 0.2846, 0.3955, 0.8313], ["C", "1a", 0.3361, 0.3842, 0.9531], ["C", "1a", 0.4973, 0.4603, 0.3674], ["C", "1a", 0.6567, 0.6075, 0.2604], ["C", "1a", 0.8017, 0.8436, 0.607], ["C", "1a", 0.9087, 0.221, 0.6162], ["H", "1a", -0.0316, 0.0925, 0.3974], ["H", "1a", 0.0782, -0.0154, 0.181], ["H", "1a", 0.2031, 0.8906, 0.6345], ["H", "1a", 0.2166, 0.8471, 0.4306], ["H", "1a", 0.2016, 0.4209, 0.6213], ["H", "1a", 0.302, 0.0989, 0.427], ["H", "1a", 0.3402, 0.2732, 0.1429], ["H", "1a", 0.4561, 0.5081, 0.9588], ["H", "1a", 0.572, 0.6877, 0.7399], ["H", "1a", 0.7103, 0.2165, 0.6765], ["H", "1a", 0.8555, 0.3506, 0.534], ["H", "1a", 0.89, 0.8612, 0.0356], ["H", "1a", 0.9037, 0.9852, 0.8284], ["O", "1a", 0.3063, 0.5608, 0.4344], ["O", "1a", 0.3776, 0.5379, 0.7424], ["O", "1a", 0.5797, 0.2506, 0.3717], ["O", "1a", 0.7113, 0.7978, 0.725], ["O", "1a", 0.72, 0.7806, 0.5267], ["N", "1a", 0.1017, 0.2987, 0.6739], ["N", "1a", 0.1369, 1.0101, 0.4491], ["F", "1a", 0.5847, 0.594, 0.1512], ["F", "1a", 0.5964, 0.8282, 0.2655], ["F", "1a", 0.9426, 0.5337, 0.2582]], "relaxed_in": "r²SCAN+rVV10", "starting_structure": "a measured one from the Crystallography Open Database"}, "ground_state": {"method": "r²SCAN+rVV10", "program": "dft", "energy_above_hull_meV_per_atom": 242, "band_gap_eV": 2.61, "magnetic_order": "none"}, "notes_on_the_results": {"notes": ["The valence bands are as high at Γ, to within 0.01 eV.", "Spin–orbit coupling doesn't change the gap in r²SCAN on this structure, and so is taken not to change HSE06's.", "The remaining notes are on the crystal's structure and ground state.", "Its volume ends 8% smaller than in the measured structure from which it began. The calculation leaves out thermal and zero-point expansion."]}, "run_times": {"this_property": ["HSE06 single point with band energies (35 atoms, 30 k-points, bands at 7 k-points): 29 s on 16 vCPUs (AMD EPYC).", "r²SCAN single point, 2 runs (35 atoms): 6 s (30 k-points) and 19 s (144 k-points) on 16 vCPUs (AMD EPYC).", "r²SCAN single point with band energies, 2 runs (35 atoms, 30 k-points): 10 s (bands at 30 k-points) and 13 s (bands at 124 k-points) on 16 vCPUs (AMD EPYC).", "r²SCAN+SOC single point with band energies (35 atoms, 30 k-points, with a search for the band edges over many further k-points): 62 s on 16 vCPUs (AMD EPYC).", "Together these used 37 vCPU-minutes.", "Of these, the runs added for a study of the band edges with spin–orbit coupling (methods run: r²SCAN, r²SCAN+SOC) used 29 vCPU-minutes.", "A calculation may also rest on runs that weren't added for it."]}}